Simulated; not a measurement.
{"material": "amorphous Si₆₉Ca₃₁ oxide", "family": "silicate glasses and oxynitrides", "design": {"base": "Si", "second": "Ca", "second_percent": 31, "third": null, "third_percent": 0, "fourth": null, "fourth_percent": 0, "nitrogen": 0}, "nominal_atomic_percent": {"Ca": 11.52, "O": 62.83, "Si": 25.65}, "method": "The learned potential PET-MAD-S 1.6 cooled 6 melts of about 101 atoms (starting temperature 3900 to 4500 K) at 86 to 98 K/ps, with its pressure corrected to DFT's, to 45% of their starting temperature, and then to 300 K in a few ps. r²SCAN+rVV10 then relaxed each glass's atoms and volume at 0 K. Springs kept the hot anions from pairing. So fast a quench leaves more disorder than a real glass has, and the composition may really crystallise or unmix. VASP then calculated the cells in r²SCAN+rVV10 at one k-point, without spin. A cell counts as relaxed if no force is over 0.15 eV/Å. A learned potential proposes how the ions follow a strain or a field, and directions in which it slides are pinned. That can leave one cell's modulus a fifth too high. The moduli are Voigt's averages, an upper bound. Neighbours are counted within 1.32 times the cation's usual distance to its three nearest anions, and their means are over the cations. The mean bond length averages each kind of bond's median. The formation energy is from the elements' crystals and molecules, whose runs had their own cutoff and k-meshes, with no correction. The electrons' responses are plain r²SCAN's. The spectrum is of independent electrons on a finer mesh, with the empty bands raised by HSE06's shift. Tauc's line is fitted where α is 30,000 to 200,000 per cm, and no gap is given where it ends well below the cells' lowest transitions. The index is at 633 nm, from ε∞ in a finite field, with that spectrum's dispersion.", "check_against_measurements": {"summary": "Against measurements on dense films and bulk glasses of oxides and oxynitrides, this method's mean error, and its root-mean-square error in a change, were: density 1% low and 5% (45 cases); Young's modulus 18% low and 21% (29 cases); index 1% high and 3% (34 cases); dielectric constant κ 3% low and 37% (76 cases); Tauc gap 13% low and 23% (31 cases, and 1 with no value). Over amorphous materials of all sorts, they were 1% high and 2% for 50 bond lengths, and 1% high and 13% for 53 coordination numbers. No formation energy or thermal conductivity was compared.", "properties": {"density": {"bar": "met", "least_change_taken_as_resolved": "12%"}, "Young's modulus": {"bar": "missed, with an error in a change of 21% (23% among films), against a bar of 11% and 64% for predicting no change", "least_change_taken_as_resolved": "26%"}, "refractive index": {"bar": "missed, with an error in a change of 4.1% among films, against a bar of 3.5% and 19% for predicting no change", "least_change_taken_as_resolved": "7%"}, "dielectric constant κ": {"bar": "missed, with an error in a change of 37% (45% among films), against a bar of 15% and 90% for predicting no change", "least_change_taken_as_resolved": "45%"}, "Tauc gap": {"bar": "missed, with an error in a change of 23%, against a bar of 9% and 39% for predicting no change", "least_change_taken_as_resolved": "26%"}, "mean bond length": {"bar": "missed, with an error in a change of 2.7% among films, against a bar of 2% and 22% for predicting no change", "least_change_taken_as_resolved": "4%"}, "mean coordination number": {"bar": "missed, with an error in a change of 13% (15% among films), against a bar of 10% and 69% for predicting no change", "least_change_taken_as_resolved": "17%"}}}, "density_g_per_cm3": {"mean": 2.523, "standard_error": 0.027, "cells": 6}, "youngs_modulus_gpa": {"mean": 67.257, "standard_error": 1.958, "cells": 6}, "refractive_index": {"mean": 1.555, "standard_error": 0.003, "cells": 4}, "static_dielectric_constant": {"mean": 6.023, "standard_error": 0.156, "cells": 4}, "tauc_gap_ev": {"mean": 6.402, "standard_error": 0.193, "cells": 4}, "mean_coordination": {"mean": 4.549, "standard_error": 0.035, "cells": 6}, "mean_bond_length_angstrom": {"mean": 1.915, "standard_error": 0.006, "cells": 6}, "formation_energy_ev_per_atom": {"mean": -3.096, "standard_error": 0.009, "cells": 6}, "reuss_lower_bound_on_youngs_modulus_gpa": 60.322, "neighbours": {"Ca": {"O": {"number": 5.743, "median_distance_angstrom": 2.369}}, "O": {"Ca": {"number": 1.052, "median_distance_angstrom": 2.369}, "Si": {"number": 1.639, "median_distance_angstrom": 1.624}}, "Si": {"O": {"number": 4.013, "median_distance_angstrom": 1.624}}}, "spectrum": {"note": "Near and below the gap it includes the defect states that so fast a quench leaves.", "photon_energy_ev": [5.4, 5.9, 6.4, 6.9, 7.4, 7.9, 8.4, 8.9, 9.4], "epsilon_2": [0.008, 0.015, 0.044, 0.104, 0.204, 0.386, 0.668, 1.103, 1.523]}, "notes_on_the_results": {"remarks": ["HSE06's highest filled and lowest empty levels at Γ, which may be a defect's, lie 5.71, 4.56, 5.57, 5.45 eV apart in the cells. It puts the six levels on each side of the gap 1.11 eV further apart, on average, than r²SCAN does.", "Tauc's line is fitted to the cells' mean r²SCAN spectrum of independent electrons, raised by that much, where α is 30,000 to 200,000 cm⁻¹. α first reaches 10,000 cm⁻¹ at 6.50 eV and 100,000 cm⁻¹ at 8.05 eV.", "The cells' own indices are 1.562, 1.547, 1.553, 1.560, and those cells' mean density is 2.505 g/cm³."]}, "run_times": ["melt and quench on the learned potential PET-MAD-S 1.6 (with VASP's single points, to correct its pressure), 6 runs (100 to 102 atoms): 7,943 to 8,401 s each on 4 vCPUs (AMD EPYC).", "r²SCAN+rVV10 relaxation in VASP, 6 runs (100 to 102 atoms): 415 to 1,097 s each on 16 vCPUs (AMD EPYC, Intel Xeon).", "r²SCAN response to a field in VASP, 4 runs (100 to 102 atoms): 770 to 2,096 s each on 16 vCPUs (AMD EPYC, Intel Xeon).", "r²SCAN response to a field in VASP (again, by damped steps, as the Born charges had missed their sum rule), 2 runs (100 to 102 atoms): 2,697 to 2,838 s each on 16 vCPUs (AMD EPYC).", "r²SCAN+rVV10 force constants in VASP, 4 runs (100 to 102 atoms): 515 to 770 s each on 16 vCPUs (AMD EPYC).", "r²SCAN+rVV10 elastic constants in VASP, 6 runs (100 to 102 atoms): 848 to 1,138 s each on 16 vCPUs (AMD EPYC).", "HSE06 levels in VASP, 4 runs (100 to 102 atoms): 201 to 268 s each on 16 vCPUs (AMD EPYC, Intel Xeon).", "r²SCAN optical spectrum in VASP, 4 runs (100 to 102 atoms): 711 to 848 s each on 16 vCPUs (AMD EPYC)."]}